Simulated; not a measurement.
{"material": "amorphous SiO₂/largely crystalline HfO₂ with an oxide layer of 75% Al and 25% Po", "family": "dipole layers between amorphous silica and largely crystalline hafnia", "design": {"dopant": "Po", "codopant": "Al", "share": 75}, "added_cations_1e14_per_cm2": {"Al": 5.44, "Po": 1.81}, "method": "Learned potentials made this structure. NEP89 quenched the two films, and PET-MAD relaxed them, and then, with every mass set to 25 u, melted the middle of the stack at 5000 K, held it at 3200 K for 4.5 ps, cooled it to 1400 K in 9 ps and then to 100 K, and relaxed it. r²SCAN at 500 eV (PAW, Γ point, dipole correction) then relaxed it for up to 12 steps, towards 0.12 eV/Å. Atoms tagged 0 stayed where the potentials put them, and those tagged 2 moved as one body. The undoped stacks' and crystalline oxides' values were calculated beforehand in the DFT code, with the same PAW files. A threshold shift is the vacuum step of a blank, which is the same stack with a layer of HfO₂, less this stack's.", "check_against_measurements": "This method missed its check: for six elements, differences between mean shifts were 0.32 V off, where 0.25 was allowed and predicting no change gives 0.44. That supports a large change's direction, and not its size. The other quantities are unchecked. Measured with Al alone, in other stacks: +40 mV for each 10¹⁴/cm² (Suarez-Segovia et al., IEEE Electron Device Letters), and +0.12 V for 0.56 nm of its oxide (Zheng et al., IEEE Transactions on Electron Devices, 2022). No measured shift was compared for Po.", "limits": "There is no silicon channel, gate metal or fixed charge, and the layer was put at the interface by hand. The potentials have no explicit long-range electrostatics. PET-MAD's energies favour large dipoles more than r²SCAN's do, so it probably exaggerates differences between layers. The slab's free faces can set its gap. The melt's height is fixed by an assumed volume for each oxide, which the added thickness mostly repeats.", "note": "This is one small glass. Its step scatters from glass to glass by 0.6 to 1.2 V, depending on the layer, so only the mean of many is a prediction. A state's shares are as the DFT code divides it among the atoms, and another division would give other shares.", "zero_of_the_shifts": "The blank only adds HfO₂ to HfO₂, which should shift nothing, yet its vacuum step lies 0.26 ± 0.05 V from that of the stack with no layer, for an unknown cause. So the zero of these shifts is unsure by about that much, and those from the blank were mostly more negative than the measured ones.", "threshold_shift_of_all_cells_V": {"mean": -0.368, "standard_error": 0.079, "cells": 126, "mean_from_the_stack_with_no_layer": -0.106}, "r2SCAN": {"vacuum_step_hafnia_less_silica_eV": -0.222, "slab_gap_eV": 2.826, "highest_filled_state_shares": {"O": 0.95, "Si": 0.0, "Hf": 0.05, "Al": 0.0, "Po": 0.0}, "lowest_empty_state_shares": {"O": 0.48, "Si": 0.03, "Hf": 0.02, "Al": 0.0, "Po": 0.47}, "threshold_shift_V": -1.367, "largest_force_left_eV_per_angstrom": 0.08, "dopants": {"Al": {"effective_coordination_number": 4.55, "oxygen_bond_angstrom": 1.837, "share_of_its_oxygens_on_Si": 0.0, "share_of_its_oxygens_on_Hf": 0.95}, "Po": {"effective_coordination_number": 3.22, "oxygen_bond_angstrom": 2.062, "share_of_its_oxygens_on_Si": 0.5, "share_of_its_oxygens_on_Hf": 0.5}}, "Si_O_Si_bridges": 46, "oxygens_on_one_Si": 4, "O_O_bonds": 0}, "structure_from_the_learned_potentials": {"cell_angstrom": [10.5, 10.5, 29.0], "elements": "O Si O O Si O O O O O O O Si Si O O Si Si O O Si O O O O O O Si Si O Si Si O Si Si Si O Si O O O Si Si O O O O O Si Si O O Si Si O O O O O O Si O O O O Si O O O O Si O O O O Hf O O Hf O O O O O O O Hf O O O O O O Hf O O O O Hf O O O Hf Hf O O Hf Hf O O O O O O O O Hf O Hf O Hf Hf O Hf O Hf O Hf O Hf Hf O Hf O O Hf O Hf Hf O O Hf O Hf O O Al O O O Al Al Po O O O Po O O Al Al O O O Al", "tags": "111010100010011100000100100111111011000101011111000100100001010010110010122222112211112221212122112212111122211111121222122221212111212122211211111111111111111111111", "positions_angstrom": [[2.312, 5.396, 10.12], [1.949, 8.036, 11.982], [9.528, 2.215, 11.647], [10.174, 3.996, 5.321], [5.603, 1.664, 11.831], [6.128, 1.006, 5.799], [5.553, 1.648, 10.203], [4.032, 7.667, 8.423], [0.287, 7.834, 7.637], [8.171, 8.088, 7.987], [5.241, 3.165, 12.377], [9.475, 1.37, 5.713], [5.433, 10.312, 6.694], [3.46, 4.321, 9.625], [9.748, 8.544, 9.983], [9.029, 10.179, 11.897], [9.619, 8.668, 8.387], [2.504, 10.096, 6.955], [2.319, 4.42, 5.7], [2.261, 8.677, 6.153], [0.765, 8.012, 6.093], [6.848, 7.061, 10.038], [1.303, 0.606, 6.582], [10.314, 9.224, 5.482], [5.83, 8.493, 12.201], [5.412, 8.695, 6.376], [7.575, 3.194, 5.623], [1.592, 5.312, 13.353], [4.524, 9.446, 11.957], [4.929, 4.597, 10.249], [6.77, 7.286, 11.65], [8.436, 1.067, 11.293], [10.388, 4.171, 9.885], [4.936, 7.294, 7.119], [5.894, 4.437, 11.556], [1.343, 4.164, 10.61], [6.409, 2.52, 7.926], [6.594, 1.3, 8.987], [6.242, 6.45, 7.566], [2.513, 3.059, 10.212], [8.523, 5.543, 8.545], [9.499, 8.656, 11.573], [10.264, 0.127, 6.366], [8.027, 1.037, 9.722], [1.044, 4.213, 12.215], [0.24, 5.617, 14.151], [6.116, 5.901, 12.265], [2.908, 7.375, 17.467], [9.132, 2.937, 6.03], [0.816, 5.0, 5.954], [6.099, 10.469, 8.176], [2.159, 8.061, 10.378], [6.217, 2.586, 6.3], [9.75, 4.507, 8.419], [2.166, 6.57, 12.562], [9.269, 3.171, 7.634], [0.504, 5.069, 7.552], [4.152, 6.164, 6.242], [0.719, 6.55, 5.389], [4.372, 9.432, 10.347], [3.755, 4.588, 6.473], [2.847, 4.806, 14.207], [2.544, 9.824, 8.547], [3.454, 4.271, 8.036], [0.41, 8.44, 12.322], [7.463, 6.754, 8.558], [7.431, 3.94, 11.279], [7.13, 1.271, 12.23], [3.888, 0.28, 6.553], [4.923, 3.544, 5.974], [3.28, 8.7, 9.416], [9.679, 10.195, 7.829], [3.75, 9.703, 18.316], [2.774, 2.486, 21.659], [0.048, 2.478, 21.853], [4.178, 7.728, 22.149], [2.806, 0.729, 23.61], [8.057, 0.73, 23.61], [9.868, 5.82, 15.944], [4.091, 1.024, 20.047], [0.042, 5.974, 21.858], [8.052, 4.229, 23.624], [9.241, 4.289, 20.013], [6.797, 0.246, 19.624], [6.578, 2.35, 18.14], [6.721, 4.192, 20.037], [9.424, 4.225, 22.149], [2.802, 4.226, 23.619], [0.367, 0.723, 23.668], [5.201, 4.501, 16.131], [2.765, 5.972, 21.661], [10.106, 0.735, 16.336], [8.015, 5.972, 21.663], [7.853, 5.957, 19.535], [8.024, 2.488, 21.663], [0.048, 9.473, 21.85], [1.469, 0.7, 19.856], [6.588, 7.742, 19.37], [1.515, 2.477, 23.241], [8.054, 7.726, 23.614], [1.222, 7.418, 19.538], [5.613, 7.732, 23.679], [4.907, 7.958, 18.057], [2.629, 2.414, 19.448], [0.822, 9.359, 18.134], [1.626, 1.762, 17.598], [4.178, 4.229, 22.148], [6.766, 2.48, 23.246], [5.294, 9.477, 21.857], [9.526, 2.622, 18.28], [9.238, 0.733, 20.004], [0.332, 4.344, 16.698], [9.087, 7.798, 20.04], [3.894, 4.136, 20.032], [4.063, 2.583, 17.94], [0.363, 7.726, 23.673], [5.431, 4.094, 18.522], [5.618, 0.729, 23.671], [9.43, 7.724, 22.146], [5.61, 4.229, 23.677], [10.487, 0.793, 18.378], [4.183, 0.731, 22.145], [2.802, 7.725, 23.616], [6.762, 5.978, 23.249], [5.299, 2.481, 21.856], [7.986, 2.428, 19.587], [5.291, 5.98, 21.862], [2.31, 9.276, 19.638], [2.772, 9.476, 21.66], [2.747, 6.016, 19.466], [9.167, 0.659, 14.625], [1.506, 4.3, 19.153], [1.514, 9.473, 23.241], [9.509, 6.03, 18.188], [8.024, 9.476, 21.661], [5.308, 0.729, 18.427], [0.36, 4.224, 23.675], [9.434, 0.725, 22.143], [6.764, 9.477, 23.243], [3.823, 7.777, 20.034], [8.075, 9.615, 15.128], [1.51, 5.973, 23.245], [5.956, 9.731, 17.248], [1.613, 0.925, 15.595], [8.331, 7.618, 12.068], [3.136, 8.941, 12.627], [10.117, 7.817, 18.463], [2.232, 9.626, 15.669], [8.036, 5.528, 15.218], [4.535, 5.911, 18.407], [7.388, 8.944, 16.58], [1.7, 8.423, 16.761], [8.948, 3.83, 12.795], [7.049, 5.213, 17.811], [0.486, 0.778, 13.96], [6.302, 7.426, 16.462], [3.164, 3.99, 16.078], [0.193, 7.538, 16.575], [3.104, 2.228, 15.166], [7.76, 9.173, 19.707], [10.334, 4.267, 18.462], [4.71, 0.478, 12.459], [8.592, 9.003, 17.964], [8.473, 2.55, 14.258], [6.592, 5.698, 16.18]]}, "structure_after_r2SCAN": {"cell_angstrom": [10.5, 10.5, 29.0], "elements": "O Si O O Si O O O O O O O Si Si O O Si Si O O Si O O O O O O Si Si O Si Si O Si Si Si O Si O O O Si Si O O O O O Si Si O O Si Si O O O O O O Si O O O O Si O O O O Si O O O O Hf O O Hf O O O O O O O Hf O O O O O O Hf O O O O Hf O O O Hf Hf O O Hf Hf O O O O O O O O Hf O Hf O Hf Hf O Hf O Hf O Hf O Hf Hf O Hf O O Hf O Hf Hf O O Hf O Hf O O Al O O O Al Al Po O O O Po O O Al Al O O O Al", "tags": "111010100010011100000100100111111011000101011111000100100001010010110010122222112211112221212122112212111122211111121222122221212111212122211211111111111111111111111", "positions_angstrom": [[2.341, 5.345, 10.134], [1.954, 7.959, 11.984], [9.508, 2.179, 11.664], [10.174, 3.996, 5.321], [5.58, 1.644, 11.823], [6.128, 1.006, 5.799], [5.544, 1.651, 10.191], [4.032, 7.667, 8.423], [0.287, 7.834, 7.637], [8.171, 8.088, 7.987], [5.216, 3.14, 12.381], [9.475, 1.37, 5.713], [5.433, 10.312, 6.694], [3.489, 4.28, 9.624], [9.746, 8.544, 9.981], [9.011, 10.133, 11.922], [9.619, 8.668, 8.387], [2.504, 10.096, 6.955], [2.319, 4.42, 5.7], [2.261, 8.677, 6.153], [0.765, 8.012, 6.093], [6.838, 7.048, 10.033], [1.303, 0.606, 6.582], [10.314, 9.224, 5.482], [5.85, 8.508, 12.186], [5.412, 8.695, 6.376], [7.575, 3.194, 5.623], [1.679, 5.169, 13.314], [4.515, 9.424, 11.951], [4.961, 4.551, 10.247], [6.755, 7.271, 11.647], [8.435, 1.043, 11.304], [10.405, 4.147, 9.867], [4.936, 7.294, 7.119], [5.893, 4.423, 11.595], [1.366, 4.09, 10.575], [6.409, 2.52, 7.926], [6.594, 1.3, 8.987], [6.242, 6.45, 7.566], [2.538, 3.0, 10.142], [8.523, 5.543, 8.545], [9.492, 8.612, 11.573], [10.264, 0.127, 6.366], [8.016, 1.012, 9.727], [1.125, 4.098, 12.174], [0.303, 5.407, 14.104], [6.037, 5.92, 12.258], [3.111, 7.056, 17.228], [9.132, 2.937, 6.03], [0.816, 5.0, 5.954], [6.099, 10.469, 8.176], [2.164, 8.008, 10.376], [6.217, 2.586, 6.3], [9.75, 4.507, 8.419], [2.188, 6.503, 12.594], [9.269, 3.171, 7.634], [0.504, 5.069, 7.552], [4.152, 6.164, 6.242], [0.719, 6.55, 5.389], [4.365, 9.406, 10.343], [3.755, 4.588, 6.473], [2.919, 4.641, 14.17], [2.544, 9.824, 8.547], [3.454, 4.271, 8.036], [0.403, 8.348, 12.307], [7.463, 6.754, 8.558], [7.453, 3.971, 11.45], [7.102, 1.238, 12.206], [3.888, 0.28, 6.553], [4.923, 3.544, 5.974], [3.267, 8.686, 9.418], [9.679, 10.195, 7.829], [3.962, 9.318, 18.199], [2.984, 2.096, 21.494], [0.258, 2.088, 21.688], [4.388, 7.338, 21.984], [3.016, 0.34, 23.445], [8.268, 0.34, 23.445], [9.956, 5.478, 15.904], [4.326, 0.672, 19.869], [0.252, 5.585, 21.693], [8.262, 3.839, 23.459], [9.453, 3.904, 19.842], [6.986, -0.218, 19.43], [6.796, 1.955, 18.002], [6.923, 3.835, 19.856], [9.635, 3.835, 21.984], [3.012, 3.837, 23.454], [0.578, 0.333, 23.503], [5.365, 4.111, 15.894], [2.976, 5.582, 21.496], [10.278, 0.372, 16.205], [8.226, 5.583, 21.498], [8.038, 5.577, 19.374], [8.235, 2.099, 21.498], [0.259, 9.083, 21.685], [1.693, 0.319, 19.685], [6.78, 7.306, 19.196], [1.726, 2.088, 23.076], [8.265, 7.336, 23.449], [1.43, 7.014, 19.349], [5.824, 7.343, 23.514], [5.076, 7.562, 17.864], [2.863, 2.025, 19.284], [0.994, 8.981, 17.991], [1.823, 1.424, 17.429], [4.388, 3.839, 21.983], [6.977, 2.091, 23.081], [5.505, 9.087, 21.692], [9.741, 2.259, 18.109], [9.433, 0.363, 19.824], [0.515, 4.016, 16.531], [9.293, 7.42, 19.873], [4.116, 3.753, 19.861], [4.262, 2.226, 17.739], [0.574, 7.336, 23.508], [5.643, 3.702, 18.341], [5.828, 0.339, 23.506], [9.64, 7.334, 21.981], [5.821, 3.839, 23.512], [10.707, 0.43, 18.23], [4.394, 0.341, 21.98], [3.013, 7.336, 23.451], [6.972, 5.588, 23.084], [5.509, 2.092, 21.691], [8.214, 2.075, 19.426], [5.502, 5.591, 21.697], [2.505, 8.874, 19.486], [2.983, 9.086, 21.495], [2.953, 5.611, 19.334], [9.294, 0.382, 14.516], [1.722, 3.914, 18.969], [1.725, 9.083, 23.076], [9.711, 5.654, 18.057], [8.235, 9.086, 21.496], [5.529, 0.322, 18.26], [0.571, 3.835, 23.51], [9.645, 0.335, 21.978], [6.975, 9.088, 23.078], [4.022, 7.365, 19.846], [8.248, 9.288, 14.975], [1.721, 5.583, 23.08], [6.118, 9.317, 17.042], [1.757, 0.637, 15.423], [8.326, 7.566, 12.051], [3.137, 8.884, 12.611], [10.317, 7.452, 18.308], [2.358, 9.332, 15.509], [8.171, 5.05, 14.936], [4.68, 5.494, 18.162], [7.567, 8.549, 16.397], [1.867, 8.09, 16.577], [8.944, 3.719, 12.963], [7.274, 4.816, 17.59], [0.597, 0.556, 13.815], [6.53, 7.012, 16.254], [3.34, 3.674, 15.944], [0.367, 7.179, 16.424], [3.22, 1.978, 14.957], [7.946, 8.745, 19.537], [10.551, 3.884, 18.315], [4.677, 0.459, 12.439], [8.756, 8.56, 17.782], [8.569, 2.283, 14.278], [6.743, 5.277, 15.968]]}, "run_times": ["melt and quench of 2 cells with the learned potential PET-MAD, 64 runs (165 atoms): 3,810 to 7,407 s each on 4 vCPUs (AMD EPYC).", "r²SCAN relaxation, 127 runs (165 atoms): 298 to 1,766 s each on 16 vCPUs (AMD EPYC, Intel Xeon).", "HSE06 single point, 4 runs (165 atoms): 636 to 881 s each on 16 vCPUs (AMD EPYC, Intel Xeon)."]}